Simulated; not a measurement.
{"formula": "AgFeGe2O6", "space_group": "C2/c", "property": "refractive index and optical absorption", "method": {"name": "r²SCAN+U by independent particles, moved to HSE06's gap, without excitons, local fields, phonons or spin–orbit coupling", "program": "dft", "known_error": "We have no test on magnets, and in our tests on 54 other crystals with direct gaps over 1.2 eV, it missed the refractive index measured below the gap by 3% on average."}, "notes": ["In a magnet one shift for all transitions is crude, and those within an ion's own shell, which colour many such crystals, are missing.", "The onsets share the error of HSE06's gap. In our tests on 44 magnetic insulators of 3d metals, HSE06 missed the measured gap, mostly an edge of absorption, by 0.7 eV on average, and was usually too wide.", "The remaining notes are on the crystal's structure and ground state.", "In our tests on oxides, the gap in r²SCAN with a U missed measured ones by 0.5 eV on average, and was about as often too wide as too narrow.", "r²SCAN+U can choose the wrong magnetic order, or give one to a crystal that really has none."], "values": {"refractive_index_at_long_wavelengths": 1.93, "electronic_permittivity": 3.74, "refractive_index_at_589_nm": 1.98, "refractive_index_at_589_nm_by_polarisation": {"along c": 1.95, "along b": 1.99, "perpendicular to the bc plane": 2.01}, "birefringence_at_long_wavelengths": 0.051, "birefringence_at_589_nm": 0.057, "abbe_number": 24, "onset_of_direct_absorption_at_1_per_μm_eV": 3.57, "onset_above_band_gap_eV": 0.07, "onset_of_direct_absorption_at_10_per_μm_eV": 4.54, "direct_absorption_at_589_nm_per_μm": 0, "efficiency_of_an_ideal_solar_cell_0.5_μm_thick_by_direct_absorption_percent": 1.0}, "structure": {"cell": {"a": 10.088, "b": 9.043, "c": 5.552, "beta": 107.34}, "sites": [["Ag", "4e", 0, 0.2027, 0.25], ["Fe", "4e", 0, 0.5998, 0.25], ["Ge", "8f", 0.214, 0.0931, 0.7789], ["O", "8f", 0.1047, 0.426, 0.1277], ["O", "8f", 0.1412, -0.0003, 0.9874], ["O", "8f", 0.1482, 0.2703, 0.7232]], "relaxed_in": "r²SCAN+U (U = 2.5 eV on Fe)", "starting_structure": "a calculated one from the Open Quantum Materials Database"}, "ground_state": {"method": "r²SCAN+U", "program": "dft", "energy_above_hull_meV_per_atom": 28, "magnetic_order": "antiferromagnetic"}, "notes_on_the_results": {"notes": ["Every transition is moved up by 1.30 eV, which makes the least direct gap 3.52 eV, as in HSE06. The band gap in HSE06 is 3.49 eV, and without phonons nothing is absorbed between the two.", "The transition across r²SCAN+U's least direct gap is weak: its Kane energy 2|p|²/m is 0.02 eV, as a mean over polarisations. That is summed over the 2 transitions within about 0.03 eV of the lowest. No transition at that point up to 3.0 eV higher has a mean Kane energy of 1 eV.", "The polarisations' onsets lie close together: their spread, from where one reaches 1 per μm to where all do, is 0.05 eV.", "Up to 11 eV, the mean ε₂, smoothed, has peaks of 0.86 at 3.8 eV, 2.7 at 6.1 eV, 3.0 at 9.4 eV and 2.9 at 10.3 eV."]}, "run_times": {"this_property": ["HSE06 single point with band energies (40 atoms, 16 k-points, bands at 4 k-points, spin-polarised): 86 s on 32 vCPUs (AMD EPYC).", "r²SCAN+U single point with independent-particle optics, 2 runs (40 atoms, 84 k-points, spin-polarised): 2.1 min (1 k-point for the optics, 75 empty bands) and 81 min (129 empty bands) on 16 vCPUs (AMD EPYC).", "Together these used 23 vCPU-hours."]}}